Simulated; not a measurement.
{"formula": "EuHo2S4", "space_group": "Pnma", "property": "altermagnetism and spin splitting", "method": {"name": "r²SCAN", "program": "our DFT code", "known_error": "Its classing of a given order agreed with a second analysis for all 137 antiferromagnets in our tests, so it is as sure as the calculated order and structure."}, "notes": ["These values belong to the calculated collinear order, which may well not be the real one, and another order would have others.", "The class leaves out the moments of the 4f electrons that are held in the core, and so holds only while those have no order of their own.", "The remaining notes are on the crystal's structure and ground state.", "Ho is calculated as trivalent, with its 4f electrons held in the core, so their moment and levels are left out. Its PAW file is pslibrary's, regenerated with an added f projector that was set by agreement with VASP.", "r²SCAN can make the volume of a compound of divalent Eu 5% too small.", "r²SCAN puts europium's filled 4f states too high, so the real gap may be much wider than r²SCAN's.", "r²SCAN can choose the wrong magnetic order, or give one to a crystal that really has none."], "caution": "Some of these results are doubtful; see the notes after them.", "structure": {"cell": {"a": 11.872, "b": 3.946, "c": 14.192}, "sites": [["Eu", "4c", 0.2425, 0.25, 0.1622], ["Ho", "4c", 0.0673, 0.25, 0.3893], ["Ho", "4c", 0.0821, 0.25, 0.8999], ["S", "4c", 0.0877, 0.25, 0.5789], ["S", "4c", 0.2929, 0.25, 0.823], ["S", "4c", 0.3686, 0.25, 0.5287], ["S", "4c", 0.4764, 0.25, 0.2843]], "relaxed_in": "r²SCAN", "starting_structure": "a calculated one from the Materials Project"}, "values": {"is_altermagnet_without_the_4f_moments_of_Ho": false, "largest_spin_moment_within_a_sphere_without_the_4f_moments_of_Ho_μB": 6.84, "best_other_order_less_best_altermagnet_meV_per_magnetic_atom": -0.4}, "ground_state": {"method": "r²SCAN", "program": "our DFT code", "energy_above_hull_meV_per_atom": 0, "magnetic_order_without_the_4f_moments_of_Ho": "antiferromagnetic", "kind_of_order_is_decided_in_this_method": false}, "notes_on_the_results": {"notes": ["In the calculated order, spins are parallel out to 3.95 Å, and opposed in all of the Eu–Eu pairs at 6.44 Å and in none at 7.37 Å. The real crystal's pattern can be another.", "It isn't an altermagnet, since an inversion takes one spin's atoms to the other's, which makes the two spins' bands the same at every k-point. Of the orders that were searched, the best altermagnet lies within 1 meV per Eu of it, which is too close to rank. That compares the best order of each sort on the structure and k-points of the search's rougher runs, and so leaves out what each gains by relaxing.", "The remaining notes are on the crystal's structure and ground state.", "The magnetic order is undecided, since the lowest states are too close to rank with confidence."]}}